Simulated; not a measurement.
{"formula": "C18H20Cl6N2Si2", "space_group": "P-1", "property": "refractive index and optical absorption", "method": {"name": "r²SCAN+rVV10 by independent particles, moved to HSE06's gap, without excitons, local fields, phonons or spin–orbit coupling", "program": "dft", "known_error": "In our tests on three crystals of molecules or rare-gas atoms the refractive index was 6 to 9% too high, partly because their relaxed cells are denser than the measured ones."}, "notes": ["Local fields, which are strong in a molecule or a molecular ion, would lower the index most along its bonds, and can halve the birefringence.", "The onsets rest on HSE06's gap, which is too narrow in such crystals, and leave out excitons, which lower a real edge and so take back much of that error, or reverse it. In our two tests, that gap lay 0.3 and 0.4 eV above the measured edge of absorption.", "Coordinates of k are in the reciprocal axes of the conventional cell.", "The remaining notes are on the crystal's structure and ground state.", "In a crystal of molecules, the gap in r²SCAN+rVV10 was typically 35 to 45% narrower than by G₀W₀ in our tests."], "values": {"refractive_index_at_long_wavelengths": 1.72, "electronic_permittivity": 2.95, "refractive_index_at_589_nm": 1.75, "refractive_index_at_589_nm_by_polarisation": {"at 42° from a": 1.67, "at 18° from b": 1.78, "at 50° from c": 1.81}, "birefringence_at_long_wavelengths": 0.133, "birefringence_at_589_nm": 0.14, "abbe_number": 28, "onset_of_direct_absorption_at_1_per_μm_eV": 4.45, "onset_above_band_gap_eV": 0.33, "onset_of_direct_absorption_at_10_per_μm_eV": 4.97, "direct_absorption_at_589_nm_per_μm": 0, "efficiency_of_an_ideal_solar_cell_0.5_μm_thick_by_direct_absorption_percent": 0.0}, "structure": {"cell": {"a": 7.775, "b": 8.193, "c": 10.504, "alpha": 75.67, "beta": 79.47, "gamma": 62.57}, "sites": [["N", "2i", 0.1335, 0.3718, 0.1516], ["H", "2i", 0.0023, 0.3581, 0.6336], ["H", "2i", 0.0507, 0.923, 0.1906], ["H", "2i", 0.0719, 0.2999, 0.7958], ["H", "2i", 0.082, 0.1039, 0.0703], ["H", "2i", 0.1569, 0.9996, 0.6172], ["H", "2i", 0.2082, 0.4787, 0.9561], ["H", "2i", 0.249, 0.972, 0.1908], ["H", "2i", 0.2504, 0.2365, 0.6629], ["H", "2i", 0.3315, 0.4742, 0.5038], ["H", "2i", 0.3461, 0.7776, 0.4655], ["Si", "2i", 0.3584, 0.3021, 0.1994], ["C", "2i", 0.0126, 0.6588, 0.7532], ["C", "2i", 0.0264, 0.8274, 0.7372], ["C", "2i", 0.0883, 0.465, 0.0217], ["C", "2i", 0.0946, 0.0356, 0.1739], ["C", "2i", 0.1115, 0.3457, 0.6928], ["C", "2i", 0.1251, 0.5273, 0.6726], ["C", "2i", 0.1489, 0.8673, 0.6331], ["C", "2i", 0.246, 0.5726, 0.5692], ["C", "2i", 0.2551, 0.7425, 0.5481], ["Cl", "2i", 0.365, 0.1637, 0.3887], ["Cl", "2i", 0.42, 0.5222, 0.1864], ["Cl", "2i", 0.4271, 0.8737, 0.9125]], "relaxed_in": "r²SCAN+rVV10", "starting_structure": "a measured one from the Crystallography Open Database"}, "ground_state": {"method": "r²SCAN+rVV10", "program": "dft", "energy_above_hull_meV_per_atom": 148, "magnetic_order": "none"}, "notes_on_the_results": {"notes": ["Every transition is moved up by 0.85 eV, which makes the least direct gap 4.14 eV, as in HSE06. The band gap in HSE06 is 4.12 eV, and without phonons nothing is absorbed between the two.", "The transition across r²SCAN+rVV10's least direct gap, at the zone-boundary point k = (0.5, 0.5, 0), is weak: its Kane energy 2|p|²/m is 0.01 eV, as a mean over polarisations. The first transition at that point whose mean Kane energy is 1 eV or more lies 1.33 eV higher.", "Direct absorption that is under 1 per μm, but can still matter in a thick piece, begins at the least direct gap of 4.14 eV.", "Some polarisation reaches 1 per μm at 4.21 eV, and each has done so by 5.01 eV. But they don't all reach it at once until 5.30 eV.", "Up to 11 eV, the mean ε₂, smoothed by 0.1 eV, has peaks of 1.9 at 5.1 eV and 5.1 at 5.8 eV.", "The remaining notes are on the crystal's structure and ground state.", "Its volume ends 8% smaller than in the measured structure from which it began. The calculation leaves out thermal and zero-point expansion."]}, "run_times": {"this_property": ["HSE06 single point with band energies (48 atoms, 12 k-points, bands at 6 k-points): 20 s on 16 vCPUs (AMD EPYC).", "r²SCAN+rVV10 single point with independent-particle optics (48 atoms, 32 k-points, 206 bands, k·p interpolation between the k-points): 36 s on 16 vCPUs (AMD EPYC).", "r²SCAN+rVV10 single point with independent-particle optics (48 atoms, 32 k-points, 1 k-point for the optics, 71 empty bands): 29 s on 16 vCPUs (AMD EPYC).", "Together these used 23 vCPU-minutes."]}}